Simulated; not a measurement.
{"formula": "Zr5NbN6", "space_group": "C2/m", "property": "relaxed structure and formation energy", "method": {"name": "r²SCAN", "program": "dft", "known_error": "On compounds other than oxides and halides in our tests, it missed measured formation enthalpies by 0.06 eV per atom and volumes by 1.6% on average. Its competing phases and elements may have used any of our builds. Put on one zero, their energies agreed within 0.13 meV per atom in nine of ten, but about one magnetic run in fifty ended in another state."}, "notes": ["A learned potential took the relaxation's first steps, and DFT finished it. No distortion of lower symmetry was looked for, except any that an order of spins or orbitals brings, so the crystal may be unstable against one.", "The hull is built from a list of measured and predicted phases of these elements, in the same method. Most of those were relaxed by a learned potential and then loosely by DFT, which in a few left the potential's cell as it was.", "In our tests the cohesive energies of 22 transition metals missed by 0.4 eV per atom on average, and a compound carries its elements' errors in proportion.", "The states at the Fermi level are averaged over about 0.1 eV.", "A label such as Zr1 counts that element's sites, in the structure's order.", "The formation energy is relative to ω-Zr (lower in r²SCAN than its usual form), bcc Nb and N₂ molecules.", "Our list of phases has no other structure of this formula, so none was compared."], "values": {"formation_energy_eV_per_atom": -1.806, "energy_above_hull_meV_per_atom": 44, "cohesive_energy_eV_per_atom": 7.11, "band_gap_eV": 0.0, "states_at_fermi_level_per_eV_per_atom": 0.33, "unenhanced_sommerfeld_coefficient_mJ_per_K2_per_mol_of_atoms": 0.77, "density_g_per_cm3": 7.4, "volume_Å3_per_atom": 11.83, "magnetic_order": "none", "dimensions_of_bonding": 3, "is_polar": false, "nearest_neighbours_Å": {"Zr–N": 2.26, "Nb–N": 2.3}, "neighbours": {"Zr1": "6 N (2 at 2.26 and 4 at 2.29 Å), 10 Zr (8 at 3.21 and 2 at 3.26 Å) and 2 Nb at 3.22 Å [ZrN₆ octahedron]", "Zr2": "6 N (2 at 2.26 and 4 at 2.28 Å), 10 Zr at 3.16 to 3.26 Å and 2 Nb at 3.20 Å [ZrN₆ octahedron]", "Zr3": "6 N (4 at 2.27 and 2 at 2.28 Å), 9 Zr at 3.21 to 3.24 Å and 3 Nb (2 at 3.22 and 1 at 3.23 Å) [ZrN₆ octahedron]", "Nb": "6 N at 2.30 Å and 12 Zr (4 at 3.20, 6 at 3.22 and 2 at 3.23 Å) [NbN₆ octahedron]", "N1": "5 Zr (3 at 2.26 and 2 at 2.27 Å) and 1 Nb at 2.30 Å", "N2": "5 Zr (1 at 2.27, 3 at 2.28 and 1 at 2.29 Å) and 1 Nb at 2.30 Å"}, "lowest_mixture_of_other_formulas": [{"formula": "ZrN", "space_group": "P6_3/mmc", "share_of_atoms": 0.833, "formation_energy_eV_per_atom": -1.953, "structure_is_from": "our own calculations"}, {"formula": "NbN", "space_group": "P-62m", "share_of_atoms": 0.167, "formation_energy_eV_per_atom": -1.338, "structure_is_by_analogy": true}], "energy_above_that_mixture_meV_per_atom": 44}, "structure": {"cell": {"a": 5.585, "b": 9.675, "c": 5.572, "beta": 109.4}, "sites": [["Zr", "2a", 0, 0, 0], ["Zr", "4g", 0, 0.3366, 0], ["Zr", "4h", 0, 0.1656, 0.5], ["Nb", "2d", 0, 0.5, 0.5], ["N", "4i", 0.2473, 0, 0.7516], ["N", "8j", 0.248, 0.1688, 0.2486]], "relaxed_in": "r²SCAN", "before_relaxation": {"source": "a calculated one from the Alexandria database", "space_group": "C2/m", "cell": {"a": 5.623, "b": 9.741, "c": 5.617, "beta": 109.53}, "sites": [["Zr", "2a", 0, 0, 0], ["Zr", "4g", 0, 0.3357, 0], ["Zr", "4h", 0, 0.1663, 0.5], ["Nb", "2d", 0, 0.5, 0.5], ["N", "4i", 0.2487, 0, 0.751], ["N", "8j", 0.2488, 0.1677, 0.2495]]}}, "notes_on_the_results": {"notes": ["Through their 6 N, Zr1 and Zr2 each share edges with 10 Zr and 2 Nb, and corners with 4 Zr (Zr–N–Zr 178 to 179°) and 2 Nb. Through its 6 N, Zr3 shares edges with 9 Zr and 3 Nb, and corners with 6 Zr (Zr–N–Zr 178 to 179°). Through its 6 N, Nb shares edges with 12 Zr, and corners with 6 Zr.", "The ZrN in the mixture lies 16 meV per atom below a measured form, which is in space group Fm-3m (COD 1538058).", "No lower state came from starting with parallel or opposed spins."]}, "run_times": {"relaxation_and_ground_state": ["The learned potential PET-MAD, first guess at the structure, which DFT may not use (12 atoms): 10 s on 4 vCPUs (AMD EPYC).", "r²SCAN single point, 5 runs (12 atoms): from 13 s (4×4×4 k-mesh, spin-polarised) to 16 s (288 k-points, light settings) on 4 vCPUs (AMD EPYC), summing to 73 s.", "r²SCAN single point, 8 runs: from 9 s (12 atoms, 294 k-points, spin-polarised, light settings) to 25 s (24 atoms, 144 k-points, spin-polarised, light settings) on 16 vCPUs (AMD EPYC), summing to 1.8 min.", "r²SCAN relaxation, 2 runs (12 atoms): 14 s (288 k-points, 6 steps) and 14 s (600 k-points, 4 steps) on 16 vCPUs (AMD EPYC).", "r²SCAN single point with band energies (12 atoms, 288 k-points, bands at 452 k-points): 15 s on 16 vCPUs (AMD EPYC).", "Together these used 46 vCPU-minutes."]}}